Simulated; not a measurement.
{"formula": "NaLiCeSe3", "space_group": "P2_1/m", "property": "spin–orbit splittings at the band edges", "method": {"name": "r²SCAN with spin–orbit coupling", "program": "dft", "known_error": "In our tests on 11 semiconductors with no atom heavier than tellurium, r²SCAN's split-off energies were typically 5% under the measured ones (in Carrier and Wei, arXiv:cond-mat/0403409), while its gaps are usually too narrow, and its spin splittings have had only one test against measurement (Sakano et al., arXiv:1205.3005)."}, "notes": ["The bands, and so the gap, were made self-consistent with spin–orbit coupling, with no atom moved.", "The crystal has an inversion, which with time reversal keeps every level twofold, so no band's spins are split.", "Coordinates of k are in the reciprocal axes of the conventional cell.", "The remaining notes are on the crystal's structure and ground state.", "r²SCAN leaves the 4f electron of trivalent Ce at the Fermi level, which can make an insulator a metal. A partly filled 4f shell has several states in r²SCAN, and a calculation can end in one that is up to 0.1 eV per atom above the lowest."], "caution": "The crystal's structure or ground state is in some doubt; see the notes after the results.", "values": {"r²SCAN_gap_without_the_coupling_eV": 0.94, "r²SCAN_gap_with_the_coupling_eV": 0.82, "valence_top_at": "Γ", "conduction_bottom_at": "near k = (0.5, 0.42, −0.5)", "valence_spin_splitting_meV": 0, "valence_spin_splitting_coefficient_α_eV_Å": 0, "conduction_spin_splitting_meV": 0, "conduction_spin_splitting_coefficient_α_eV_Å": 0}, "structure": {"cell": {"a": 7.125, "b": 4.2, "c": 9.754, "beta": 90.85}, "sites": [["Na", "2e", 0.084, 0.25, 0.1764], ["Li", "2e", 0.7826, 0.25, 0.4853], ["Ce", "2e", 0.4078, 0.25, 0.8108], ["Se", "2e", 0.0854, 0.25, 0.6583], ["Se", "2e", 0.4318, 0.25, 0.3394], ["Se", "2e", 0.7282, 0.25, 0.0067]], "relaxed_in": "r²SCAN+rVV10", "starting_structure": "a calculated one from the Alexandria database"}, "ground_state": {"method": "r²SCAN+rVV10", "program": "dft", "energy_above_hull_meV_per_atom": 47, "magnetic_order": "none"}, "notes_on_the_results": {"notes": ["Without the coupling, neither edge is a threefold level that lies clear of the other bands, so no split-off energy is given.", "The remaining notes are on the crystal's structure and ground state.", "The crystal's relaxation moved far from the starting structure.", "At its size, the gap in r²SCAN+rVV10 is typically 20 to 40% too narrow, by our tests, and can be under half the real one.", "Its Ce comes out tetravalent, with no moment, which is doubtful in a compound without N, O, F or Cl: in our tests Ce was trivalent in all 30 such compounds that had a gap and a measured structure, though most of their formulas ask for that. So the real crystal, if it exists, may have moments on Ce, and then a narrower gap or none, whatever the method's usual error."]}, "run_times": {"this_property": ["r²SCAN single point, 2 runs (12 atoms): 12 s (36 k-points) and 33 s (144 k-points) on 4 vCPUs (Intel Xeon).", "r²SCAN single point with band energies, 3 runs (12 atoms, 96 k-points): from 6 s (bands at 50 k-points) to 28 s (bands at 139 k-points) on 16 vCPUs (Intel Xeon), summing to 44 s.", "r²SCAN+SOC single point with band energies (12 atoms, 60 k-points, with a search for the band edges over many further k-points): 15 s on 16 vCPUs (Intel Xeon).", "Together these used 19 vCPU-minutes."]}}